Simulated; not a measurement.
{"formula": "Rb2MnCl4F2", "space_group": "I4/mmm", "property": "orbital make-up of the electronic states", "method": {"name": "r²SCAN+U+rVV10 (U = 1.7 eV on Mn), with Löwdin's projections of the states", "program": "our DFT code", "known_error": "In our tests on eleven compounds of Cr to Ni, VASP's U, which acts on other orbitals than our DFT code's, gave the d states 1 to 9 points more of the valence edge, in one made the lowest empty state another band's, and moved the d states' centre up by up to 0.4 eV and the anion's p down by up to 0.6 in the five where those were compared, while another choice of orbitals often changes a share by 10 to 60% of itself."}, "notes": ["Our DFT code projects the states on free atoms' orbitals, made orthogonal by Löwdin's method, and our own script averages over energy, so counts and shares are approximate.", "A shell's centre is the mean energy of the middle 80% of its filled states, over all its element's atoms, and its marks are the means around their 10% and 90% points. Its count includes its share of the bonds, so a formally empty shell has one too.", "What a shell has below the lowest energy that is counted, as in the 2s bands of N, O and F, is left out, so its count can be short.", "Energies are from the valence-band top, and states are counted down to −12 eV, or −17 for Rb 4p. A shell may have gaps between its marks, so its centre is a mean and needn't be a level. Weight in a distant band can pull a mark far out, and the centre too.", "The U lowers the filled states of the shell that it acts on and raises the empty ones, so these figures depend on its size.", "The shares of the highest filled and the lowest empty state are means over any states that are degenerate with them. Those within 0.3 eV can differ, since a flatter band nearby can outweigh that state.", "The rest of the states lies in shells that aren't named, such as most elements' outer s, or in no orbital, as between the atoms. Most metals' empty p shells aren't projected on, so their neighbours' counts and shares take in part of that weight.", "These states are calculated without spin–orbit coupling, which would split Rb 4p.", "The remaining notes are on the crystal's structure and ground state.", "In our tests on five chlorides and bromides, the gap in r²SCAN with a U was up to 1.5 eV too narrow. We have tested no fluoride, whose gap may be several eV too narrow.", "r²SCAN+U+rVV10 can choose the wrong magnetic order, or give one to a crystal that really has none."], "structure": {"cell": {"a": 6.729, "c": 9.429}, "sites": [["Rb", "4d", 0, 0.5, 0.25], ["Mn", "2a", 0, 0, 0], ["Cl", "8h", 0.2409, 0.2409, 0], ["F", "4e", 0, 0, 0.1915]], "relaxed_in": "r²SCAN+U+rVV10 (U = 1.7 eV on Mn)", "starting_structure": "a calculated one, made by putting other elements into a structure from the Materials Project or the Crystallography Open Database and relaxing it with the learned potential PET-OMat"}, "values": {"filled_shells": {"Rb 4p": {"electrons_per_atom": 6.0, "centre_eV": -8.5, "lower_mark_eV": -8.6, "upper_mark_eV": -8.4}, "Mn 3d": {"electrons_per_atom": 4.9, "centre_eV": -4.07, "lower_mark_eV": -5.3, "upper_mark_eV": -1.7}, "Cl 3p": {"electrons_per_atom": 5.5, "centre_eV": -1.64, "lower_mark_eV": -3.6, "upper_mark_eV": -0.6}, "F 2p": {"electrons_per_atom": 5.6, "centre_eV": -3.14, "lower_mark_eV": -5.0, "upper_mark_eV": -1.5}}, "shares_within_0.3_eV_of_the_valence_band_top_percent": {"Cl 3p": 99, "the rest": 1}, "shares_within_0.3_eV_of_the_conduction_band_bottom_percent": {"Cl 3p": 61, "Mn 3d": 36, "the rest": 2}, "shares_of_the_highest_filled_state_percent": {"Cl 3p": 100}, "shares_of_the_lowest_empty_state_percent": {"Cl 3p": 58, "Mn 3d": 39, "the rest": 3}}, "ground_state": {"method": "r²SCAN+U+rVV10", "program": "our DFT code", "energy_above_hull_meV_per_atom": 38, "magnetic_order": "antiferromagnetic"}, "notes_on_the_results": {"notes": ["The highest energy at which Rb 4p holds most of the states is −8.38 eV, and the next band begins 3.05 eV above that."]}, "run_times": {"this_property": ["Our DFT code, r²SCAN+U+rVV10 single point with density of states (18 atoms, 48 k-points, 486-point k-mesh for the density of states, spin-polarised): 77 s on 16 vCPUs (Intel Xeon)."]}}